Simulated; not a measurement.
{"formula": "Li3AmP2", "space_group": "P-3m1", "property": "orbital make-up of the electronic states", "method": {"name": "r²SCAN, with Löwdin's projections of the states", "program": "our DFT code", "known_error": "In our tests on 61 crystals, our DFT code and VASP agreed within 0.05 eV on a centre and 1 point on a share nine times in ten, but another choice of orbitals often changes a share by 10 to 60% of itself, and typically moves a centre by 0.1 eV, or by 0.3 for an early metal's d and 0.7 for a metal's p."}, "notes": ["Our DFT code projects the states on free atoms' orbitals, made orthogonal by Löwdin's method, and our own script averages over energy, so counts and shares are approximate.", "A shell's centre is the mean energy of the middle 80% of its filled states, over all its element's atoms, and its marks are the means around their 10% and 90% points. Its count includes its share of the bonds, so a formally empty shell has one too.", "Energies are from the Fermi level, and states are counted down to −12 eV, or −17 for Am 6d and P 3p. A shell may have gaps between its marks, so its centre is a mean and needn't be a level. Weight in a distant band can pull a mark far out, and the centre too.", "In reality the 5f states of Am are much changed by spin–orbit coupling and by correlation, which are left out, so their figures are only a rough guide.", "Densities of states are of both spins, and are converged to about 5%, except beside narrow peaks and in dips. Those at the Fermi level are averaged over about 0.1 eV, so beside a steep edge they take in its tail.", "The rest of the states lies in shells that aren't named, such as most elements' outer s, or in no orbital, as between the atoms. Most metals' empty p shells aren't projected on, so their neighbours' counts and shares take in part of that weight.", "The d shell of Am is wide enough to take in part of the neighbours' states, so its weight in the filled states and at the Fermi level can be too high.", "The remaining notes are on the crystal's structure and ground state.", "Nearly all the compounds of Am from which the hull is built are copies of like elements' compounds, so a missing competing phase is likelier than usual.", "A partly filled 5f shell has several states in r²SCAN, and a calculation can end in one that is up to 0.1 eV per atom above the lowest, with another gap and another ranking of the magnetic orders. In our tests, r²SCAN's volumes for metals with moments on americium ran from 4 to 15% too large. In our tests against measurement, r²SCAN bound trivalent americium too weakly, by about 0.8 eV for each Am atom, and tetravalent by 0.4. So it can make americium divalent where it really isn't.", "The ground state's moments on americium are the spins alone, without the orbital moments that spin–orbit coupling brings. In trivalent americium, the usual kind, the orbital moment cancels the spin, so americium may really have no moment.", "DFT can miss strong correlation in the 5f bands of americium, so the real states at the Fermi level may be quite different.", "r²SCAN can give a metal moments that are too large, or that the real one lacks, and can choose the wrong order."], "caution": "The crystal's structure or ground state is in some doubt; see the notes after the results.", "structure": {"cell": {"a": 4.158, "c": 6.681}, "sites": [["Li", "1a", 0, 0, 0], ["Li", "2d", "1/3", "2/3", 0.1439], ["Am", "1b", 0, 0, 0.5], ["P", "2d", "1/3", "2/3", 0.754]], "relaxed_in": "r²SCAN", "starting_structure": "a guess, made by putting other elements into another crystal's structure, with its cell estimated from like compounds, by learned potentials and a fit to DFT's volumes"}, "values": {"filled_shells": {"Am 6d": {"electrons_per_atom": 2.2, "centre_eV": null, "lower_mark_eV": null, "upper_mark_eV": -1.0}, "Am 5f": {"electrons_per_atom": 6.5, "centre_eV": -0.61, "lower_mark_eV": -1.4, "upper_mark_eV": -0.3}, "P 3p": {"electrons_per_atom": 4.2, "centre_eV": -2.1, "lower_mark_eV": -3.4, "upper_mark_eV": -1.1}}, "states_at_the_fermi_level_per_eV_per_atom": 0.51, "mean_states_per_eV_per_atom_in_ranges_from_the_fermi_level": {"−1.5 to 0 eV": 0.95, "−0.3 to 0 eV": 0.49, "0 to 0.3 eV": 0.37, "0 to 1.5 eV": 0.14}, "shares_at_the_fermi_level_percent": {"Am 5f": 60, "P 3p": 29, "Am 6d": 7, "the rest": 5}, "states_at_the_fermi_level_per_eV_per_atom_of_its_element": {"Am 6d": 0.2, "Am 5f": 1.83, "P 3p": 0.43}}, "ground_state": {"method": "r²SCAN", "program": "our DFT code", "energy_above_hull_meV_per_atom": 0, "magnetic_order": "antiferromagnetic", "kind_of_order_is_decided_in_this_method": false}, "notes_on_the_results": {"notes": ["Part of Am 6d lies far down, among the s bands, which pull its lower mark down to −9.6 eV, and can pull its centre too, which comes out at −3.43 eV, so neither is given as a value.", "Within 1.5 eV of the Fermi level the density of states, per eV and atom and averaged over about 0.1 eV, is highest (2.41) at −0.55 eV. It stays above half of that from −0.72 to −0.38 eV. Within 1.5 eV of the Fermi level it is lowest (0.015) at +0.90 eV.", "The remaining notes are on the crystal's structure and ground state.", "The magnetic order is undecided, since the lowest states are too close to rank with confidence."]}, "run_times": {"this_property": ["Our DFT code, r²SCAN single point with density of states (12 atoms, 300 k-points, 1,620-point k-mesh for the density of states, spin-polarised): 22 s on 16 vCPUs (Intel Xeon)."]}}